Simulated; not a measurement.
{"formula": "BaRhPtGe2", "space_group": "I-4m2", "property": "Bader charges", "method": {"name": "r²SCAN, with Bader's analysis of the density", "program": "our DFT code", "known_error": "In our tests on over 100 crystals, our DFT code's and VASP's mean charges of an element differed by 0.01 e in the median, and by about 0.3 e at most, in perchlorates, where our DFT code's match a calculation with all the electrons."}, "notes": ["A Bader charge is not an oxidation state: in a salt it's usually smaller, and in an alloy it also counts how the atoms share the space.", "Our own script averages the atoms' charges, and gives any maximum of the density on a bond between two like atoms of a non-metal or metalloid to those atoms.", "Electrons between the atoms, as in an electride, count as an atom's unless the density has a maximum there.", "The values leave out spin–orbit coupling."], "structure": {"cell": {"a": 4.1, "c": 13.083}, "sites": [["Ba", "2a", 0, 0, 0], ["Rh", "2c", 0, 0.5, 0.25], ["Pt", "2d", 0, 0.5, 0.75], ["Ge", "4e", 0, 0, 0.355]], "relaxed_in": "r²SCAN", "starting_structure": "a calculated one from the Alexandria database"}, "values": {"mean_charges_e": {"Ba": 1.3, "Rh": -0.4, "Pt": -0.84, "Ge": -0.03}, "mean_basin_volumes_Å3": {"Ba": 26.9, "Rh": 19.2, "Pt": 22.5, "Ge": 20.7}}, "ground_state": {"method": "r²SCAN", "program": "our DFT code", "energy_above_hull_meV_per_atom": 47, "magnetic_order": "none"}, "run_times": {"this_property": ["Our DFT code, r²SCAN single point with Bader charges (5 atoms, 800 k-points): 23 s on 4 vCPUs (AMD EPYC)."]}}